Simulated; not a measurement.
{"formula": "Ca2Mn(PO4)2·2H2O", "space_group": "P-1", "property": "lattice thermal conductivity", "of": {"temperature_K": 300}, "method": {"name": "the phonons' Boltzmann equation with three-phonon, four-phonon and isotope scattering but none by spins, and wave-like tunnelling between branches, on forces from r²SCAN+U", "program": "The DFT code, phono3py 4.13 and FourPhonon 1.3, with our own scripts for the force constants", "known_error": "In our test of r²SCAN near 300 K on 44 crystals that are bonded in three dimensions, it lay typically 13% above single crystals' measured values and 50% above polycrystals', and one in ten was off by a factor of 2. None of those was a metal or a magnet, or held hydrogen."}, "notes": ["The crystal is taken as perfectly ordered, and any mixing of its elements on one kind of site, as in a solid solution, would usually lower the conductivity, and greatly if their masses differ widely.", "The conductivity is a mean over directions, for the perfect lattice as it is at 0 K, whether or not that survives to this temperature.", "The force constants were fitted to the forces in 70 randomly displaced supercells, with Born charges found by perturbation theory with PBEsol+U, on the crystal as relaxed in that, with a U of 3.9 eV on Mn.", "The forces are those of the antiferromagnetic state that was calculated, at 0 K. Heat that the spins carry is left out, and so is their scattering of phonons. That scattering would lower the lattice's part, above all where the spins are disordered. In our test at 300 K, MnF₂, MnO and MnTe, and NiO and Fe₂O₃ with a U, came out at 0.7 to 1.4 times their measured conductivities, but Cr₂O₃ at 3.4 times.", "The strongest bonds set the cubic forces' share, which says little of a loosely held atom.", "The carriers' medians are weighted by the heat that each mode carries, and that of the free path needn't be the product of the other two. These medians follow whichever modes still carry the heat, so more scattering can raise them.", "Branches are counted from the lowest at each wavevector.", "The phonons' mesh has 343 wavevectors, and a listed mode's share of the heat is that of all its equivalent wavevectors together. The modes nearest Γ also stand for the longer waves that the mesh misses, so their shares, and those of the lowest frequencies, depend on the mesh.", "Tunnelling between branches is in the conductivity, and is left out of the shares of the heat and of the medians.", "Hydrogen's zero-point motion is large, and its effect on the force constants is left out. In our test, r²SCAN gave LiH 1.5 times its measured conductivity, and NaH 3 times a pressed pellet's.", "An element's sites are numbered in the order in which the structure lists them.", "The heat capacity and the diffusivity too are the vibrations' alone.", "Wavevectors q are in the reciprocal axes of the conventional cell.", "The remaining notes are on the crystal's structure and ground state.", "In our tests on oxides of divalent Mn or Ni, the gap in r²SCAN with a U was mostly too narrow, by up to 1.8 eV.", "r²SCAN+U can choose the wrong magnetic order, or give one to a crystal that really has none."], "values": {"conductivity_W_per_m_K": 3.4, "conductivity_by_axis_W_per_m_K": {"a": 3.8, "b": 3.4, "c": 3.0}, "isotopically_pure_conductivity_W_per_m_K": 3.4, "conductivity_in_100_nm_grains_W_per_m_K": 2.8, "conductivity_by_axis_within_one_100_nm_grain_W_per_m_K": {"a": 3.2, "b": 2.8, "c": 2.5}, "frequency_below_which_heat_is_carried_in_100_nm_grains_cm-1": {"50%": 87, "90%": 223}, "percent_of_heat_by_the_lowest_three_branches_in_100_nm_grains": 67, "lattice_thermal_diffusivity_mm2_per_s": 1.4, "isochoric_heat_capacity_MJ_per_m3_K": 2.43, "heat_carriers": {"median_free_path_nm": 13, "median_speed_km_per_s": 3.3, "median_lifetime_ps": 3.7, "percent_of_heat_capacity_that_carries_half_the_heat": 1.2}, "frequency_below_which_heat_is_carried_cm-1": {"50%": 76, "90%": 206}, "percent_of_heat_by_frequency_cm-1": {"0 to 50": 23, "50 to 100": 42, "100 to 150": 18, "150 to 200": 7, "200 to 250": 5, "250 to 300": 2, "over 300": 4}, "percent_of_heat_by_branch": {"1": 28, "2": 25, "3": 20, "4": 4, "5": 3, "6": 3, "7 to 57": 18}, "modes_that_carry_the_most_heat": [{"branch": 1, "at": "q = (0, 0, 1/7)", "equivalent_wavevectors": 2, "frequency_cm-1": 24, "speed_km_per_s": 3.3, "lifetime_ps": 38, "percent_of_heat": 2.7}, {"branch": 3, "at": "q = (0, 1/7, 0)", "equivalent_wavevectors": 2, "frequency_cm-1": 57, "speed_km_per_s": 6.6, "lifetime_ps": 7.8, "percent_of_heat": 2.7}, {"branch": 1, "at": "q = (0, 1/7, 0)", "equivalent_wavevectors": 2, "frequency_cm-1": 27, "speed_km_per_s": 3.3, "lifetime_ps": 31, "percent_of_heat": 2.7}, {"branch": 2, "at": "q = (0, 0, 1/7)", "equivalent_wavevectors": 2, "frequency_cm-1": 27, "speed_km_per_s": 3.6, "lifetime_ps": 23, "percent_of_heat": 1.9}, {"branch": 3, "at": "q = (1/7, 0, 0)", "equivalent_wavevectors": 2, "frequency_cm-1": 66, "speed_km_per_s": 6.8, "lifetime_ps": 5.0, "percent_of_heat": 1.9}, {"branch": 3, "at": "q = (1/7, −1/7, 0)", "equivalent_wavevectors": 2, "frequency_cm-1": 73, "speed_km_per_s": 6.7, "lifetime_ps": 5.1, "percent_of_heat": 1.8}, {"branch": 1, "at": "q = (1/7, 0, 0)", "equivalent_wavevectors": 2, "frequency_cm-1": 33, "speed_km_per_s": 3.5, "lifetime_ps": 17, "percent_of_heat": 1.8}, {"branch": 3, "at": "q = (0, 0, 1/7)", "equivalent_wavevectors": 2, "frequency_cm-1": 51, "speed_km_per_s": 6.7, "lifetime_ps": 5.9, "percent_of_heat": 1.7}], "heat_capacity_weighted_anharmonic_linewidth_percent_of_frequency": 2.9, "cubic_forces_at_classical_thermal_displacements_percent_of_harmonic": 15, "four_phonon_percent_of_heat_carrying_phonons_scattering": 9, "tunnelling_percent_of_conductivity": 13}, "structure": {"cell": {"a": 5.506, "b": 5.793, "c": 6.558, "alpha": 90.2, "beta": 102.48, "gamma": 108.78}, "sites": [["Ca", "2i", 0.3354, 0.602, 0.2327], ["Mn", "1a", 0, 0, 0], ["H", "2i", 0.0801, 0.282, 0.6569], ["H", "2i", 0.1901, 0.929, 0.4361], ["P", "2i", 0.3514, 0.7529, 0.7672], ["O", "2i", 0.0684, 0.8426, 0.302], ["O", "2i", 0.1207, 0.6922, 0.8814], ["O", "2i", 0.3033, 0.5434, 0.5997], ["O", "2i", 0.3851, 0.9967, 0.6721], ["O", "2i", 0.3974, 0.2472, 0.0686]], "relaxed_in": "r²SCAN+U (U = 1.7 eV on Mn)", "starting_structure": "a calculated one from the Materials Project"}, "ground_state": {"method": "r²SCAN+U", "program": "dft", "energy_above_hull_meV_per_atom": 0, "magnetic_order": "antiferromagnetic"}, "notes_on_the_results": {"notes": ["The conductivity would be 9% higher without four-phonon scattering, and unchanged in the relaxation-time approximation.", "Our own correction for the longest sound waves, which phono3py's mesh samples poorly, gives 13% of the conductivity.", "The grains' walls are taken to scatter every phonon. The conductivity in grains includes 0.44 W/(m K) of tunnelling, which was calculated again with the walls' scattering added to the modes' widths. The values by axis within one grain include tunnelling.", "Tunnelling isn't calculated again for the mean values without four-phonon scattering and with one isotope of each element, but is held at 0.44 W/(m K).", "By the fitted force constants, the lowest optical mode at Γ is 106 cm⁻¹, with 50% of its kinetic energy on O (14% on O5 and 12% on O1), 32% on Ca and 17% on P; and the lowest mode of the waves that double the cell, at q = (0, 0, 1/2), is 61 cm⁻¹, moving the atoms mostly along b, with 42% of its kinetic energy on O (12% on O5), 20% on Ca, 20% on Mn and 18% on P. A mode can be low because its atoms are heavy, so these shares needn't show which atom is held most loosely.", "A separate calculation of its harmonic spectrum, by frozen waves, found no imaginary mode at its own wavevectors."]}, "run_times": {"this_property": ["Drawing of randomly displaced supercells: 5 s on 4 vCPUs (Intel Xeon).", "r²SCAN+U single point, 74 runs (spin-polarised): from 15 s (190 atoms, 1 k-point) to 91 s (190 atoms, 6 k-points) on 16 vCPUs (AMD EPYC), summing to 45 min.", "PBEsol+U single point, 2 runs (38 atoms, spin-polarised): 11 s (24 k-points) and 21 s (120 k-points) on 16 vCPUs (AMD EPYC).", "PBEsol+U relaxation (38 atoms, 24 k-points, spin-polarised, 7 steps): 18 s on 16 vCPUs (AMD EPYC).", "PBEsol+U single point with band energies, 2 runs (38 atoms, 120 k-points, spin-polarised): 48 s (bands at 45 k-points) and 56 s (bands at 107 k-points) on 16 vCPUs (AMD EPYC).", "PBEsol+U DFPT permittivity and Born charges with their ground state (38 atoms, 24 k-points, further k-points of its own for the field's response, spin-polarised): 51 s on 16 vCPUs (AMD EPYC).", "phono3py and FourPhonon, phonon Boltzmann transport with three-phonon scattering and randomly sampled four-phonon processes, after a fit of force constants to given forces (19 atoms, 343 three-phonon q-points): 14 min on 16 vCPUs (AMD EPYC).", "Together these used 17 vCPU-hours."]}}